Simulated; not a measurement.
{"material": "P6₃/mmc WB₂(0001) on P6₃mc Ru₇B₃(10-10)", "family": "joints between two conductors", "design": {"substrate": "Ru7B3", "film": "WB2", "fit": 1}, "method": "One abrupt interface between two stoichiometric slabs in vacuum, at 0 K, with the film strained to the substrate. Indices are on the axes of each space group's standard setting. Each crystal was relaxed beforehand in r²SCAN+rVV10 in VASP. The learned potential PET-MAD ranked its faces and endings, and with D3 chose the arrangement, and but for magnetic metals and some other magnets set the film's thinning and inner displacements and each slab's far face, which DFT holds as they are. r²SCAN+rVV10 in our DFT code (PAW, 480 eV, dipole correction) relaxed up to 6 Å on each side of the interface, and the same atoms of each slab alone, for up to three pairs of endings. The values are those of the pair with the highest work of separation less the cost of its two cuts, which is the potential's less what the bare slabs gain in DFT.", "check_against_measurements": {"summary": "The works were compared with published values for 30 pairs. The 6 pairs of solid elements, whose values rest on estimated surface energies, were 0.27 J/m² off (root mean square), but the 24 of a metal on a carbide, nitride or boride, mostly measured as liquid drops and then raised by 28% (the median by which the solid metals' calculated surface energies exceed their liquids' measured surface tensions), were 1.3 J/m² too high on average, and their differences hardly beat predicting none (1.15 against 1.26 J/m²). The work functions of 41 faces, nearly all of elements, were 0.31 eV off, and 0.11 eV too low on average. Works between other compounds, and the distance, are unchecked. About a fifth of the library was added after this comparison: most of its magnets, ordered alloys and semimetals, every crystal of over 24 atoms, and those with Pr, Nd or a noble gas.", "properties": {"work of separation": {"bar": "missed, with an error in a change of 1.18 J/m², against a bar of 0.45 and 1.44 for predicting no change", "least_change_taken_as_resolved": "1.45 J/m²"}, "contact potential": {"bar": "missed, with an error in a change of 0.41 eV, against a bar of 0.30 and 0.82 for predicting no change", "least_change_taken_as_resolved": "0.45 eV"}}}, "warnings": ["Nothing tests how far the two crystals would react in time, or whether this interface could be grown. Other faces, endings or oxygen contents can give very different values."], "substrate": {"formula": "Ru7B3", "space_group": "P6_3mc", "lattice_lengths_A": [7.454, 7.454, 4.7], "face": "(10-10)", "cells_in_the_ending": 1, "outer_planes_before_relaxing": "Ru₃, B₂ at 0.7 Å, Ru at 1.0 Å, RuB at 1.7 Å", "on_the_relaxed_bare_face": "each element's outermost atom lies at a depth of 0.0 Å for Ru and 0.2 Å for B", "bare_work_function_eV": 4.83}, "film": {"formula": "WB2", "space_group": "P6_3/mmc", "lattice_lengths_A": [3.006, 3.006, 13.93], "face": "(0001)", "cells_in_the_ending": 1, "outer_planes_before_relaxing": "W, B at 1.6 Å, B at 2.2 Å", "on_the_relaxed_bare_face": "each element's outermost atom lies at a depth of 0.0 Å for W and 1.5 Å for B", "note": "The lattice lengths are the unstrained crystal's, and the bare levels the strained film's.", "bare_work_function_eV": 4.92}, "fit": "9 cells of WB₂(0001) on 2 of Ru₇B₃(10-10), with [2-1-10] along [1-213], in 70.1 Å² and 188 atoms; the film is strained by +4.2% and −4.6% in the plane and +0.3% along its normal", "values": {"work_of_separation_J_per_m2": 5.63, "shortest_distance_across_A": 2.42, "contact_potential_eV": 0.09}, "standard_errors": {}, "definitions": {"work_of_separation_J_per_m2": "The energy to part the interface into two relaxed slabs, with the film still strained.", "shortest_distance_across_A": "The shortest distance between an atom of the substrate and one of the film.", "contact_potential_eV": "The film's work function less the substrate's, on the bare faces that join."}, "search": ["the learned potential PET-MAD, with D3's dispersion, relaxed 48 placings of 6 pairs of endings, and has a work of separation of 6.14 J/m² for this one", "Ru₇B₃ ends, before relaxing and in one cell of its face, in Ru₃, B₂ at 0.7 Å, Ru at 1.0 Å, RuB at 1.7 Å", "WB₂ ends, before relaxing and in one cell of its face, in W, B at 1.6 Å, B at 2.2 Å"], "other_endings": ["in the same DFT with Ru₇B₃ ending in Ru₂, B₂ at 0.4 Å, Ru at 0.8 Å, RuB at 1.5 Å (the cut goes through a plane of Ru₃, and leaves it partly filled, with Ru₂), which ranks 0.30 J/m² behind: contact potential +0.16 eV and work of separation 5.61 J/m², with a bare work function of 4.76 eV for Ru₇B₃ and W–B nearest across (its joined cell's furthest atom, of B, moved 0.94 Å)", "in the same DFT with Ru₇B₃ ending in Ru, Ru₃ at 1.3 Å, B₂ at 1.8 Å, Ru at 2.1 Å (the cut goes through a plane of Ru₃, and leaves it partly filled, with Ru), which ranks 0.86 J/m² behind: contact potential +0.21 eV and work of separation 5.06 J/m², with a bare work function of 4.70 eV for Ru₇B₃ and W–B nearest across (its joined cell's furthest atom, of B, moved 1.35 Å; less sure, for a rearranged joined cell and the start of a reaction or of mixing)"], "bonding": "shortest distance across 2.42 Å (W–B, the film's atom first); contacts within 1.17 times their covalent radii and 0.7 Å of both atoms' shortest: W–B 11.4 per nm² at 2.42–2.67 Å, W–Ru 30.0 per nm² at 2.47–3.07 Å", "structure": {"cell_A": [[4.7, 7.454, 0.0], [-4.7, 7.454, 0.0], [0.0, 0.0, 40.32]], "symbols": "Ru Ru Ru B B Ru Ru B Ru Ru Ru Ru B Ru Ru B B Ru Ru Ru Ru Ru Ru B B Ru Ru B Ru Ru Ru Ru B Ru Ru B B Ru Ru Ru Ru Ru Ru B B Ru Ru B Ru Ru Ru Ru B Ru Ru B B Ru Ru Ru Ru Ru Ru B B Ru Ru B Ru Ru Ru Ru B Ru Ru B B Ru Ru Ru B B W B B W B B W B B W B B W B B W B B W B B W B B W B B W B B W B B W B B W B B W B B W B B W B B W B B W B B W B B W B B W B B W B B W B B W B B W B B W B B W B B W B B W B B W B B W B B W B B W B B W B B W B B W", "substrate_atoms": 80, "positions_from_the_learned_potential_A": [[-0.21, 3.72, 7.34], [3.14, 6.04, 7.57], [-1.56, 8.87, 7.57], [1.04, 5.44, 7.6], [1.05, 2.01, 7.6], [-3.82, 7.45, 8.21], [2.19, 3.72, 8.49], [-1.15, 7.45, 8.99], [-0.04, 2.34, 9.51], [-0.04, 5.11, 9.51], [2.29, 6.02, 10.06], [-2.4, 8.88, 10.06], [1.32, 3.73, 10.47], [0.0, 7.45, 10.81], [-1.53, 11.18, 11.45], [-1.11, 9.06, 11.74], [3.59, 5.84, 11.74], [0.83, 2.37, 12.17], [0.83, 5.09, 12.17], [-2.34, 7.45, 12.4], [-4.69, 7.45, 13.51], [-1.52, 9.82, 13.77], [3.19, 5.08, 13.77], [-3.47, 9.09, 14.2], [1.24, 5.83, 14.16], [0.84, 3.75, 14.58], [-2.37, 7.46, 15.11], [-1.07, 11.2, 15.48], [-0.08, 6.11, 15.85], [-0.02, 1.37, 15.87], [-2.36, 9.81, 16.45], [2.3, 5.26, 16.44], [-3.53, 7.46, 16.96], [-0.14, 3.77, 17.34], [-1.51, 7.46, 17.67], [-1.17, 12.82, 18.16], [-1.43, 9.35, 18.76], [0.66, 6.14, 18.46], [0.79, 1.43, 18.52], [2.09, 3.8, 18.61], [-0.21, 11.18, 7.34], [-1.56, 6.04, 7.57], [3.14, 8.87, 7.57], [1.04, 12.89, 7.6], [1.05, 9.46, 7.6], [0.88, 7.45, 8.21], [2.19, 11.18, 8.49], [3.55, 7.45, 8.99], [-0.04, 9.8, 9.51], [-0.04, 12.56, 9.51], [-2.41, 6.02, 10.06], [2.29, 8.88, 10.06], [1.32, 11.18, 10.47], [-4.7, 7.45, 10.81], [-1.53, 3.73, 11.45], [3.59, 9.06, 11.74], [-1.11, 5.84, 11.74], [0.83, 9.82, 12.17], [0.83, 12.54, 12.17], [2.35, 7.45, 12.4], [0.01, 7.45, 13.51], [3.19, 9.82, 13.75], [-1.52, 5.09, 13.76], [1.23, 9.08, 14.17], [-3.48, 5.82, 14.21], [0.83, 11.16, 14.57], [2.41, 7.46, 14.99], [-1.1, 3.7, 15.42], [-0.03, 13.53, 15.88], [-0.07, 8.82, 15.85], [2.31, 9.66, 16.43], [-2.35, 5.1, 16.42], [1.41, 7.45, 16.87], [-0.15, 11.13, 17.44], [3.12, 7.44, 18.38], [-1.46, 5.64, 18.86], [-1.16, 2.09, 18.15], [0.82, 13.5, 18.51], [0.71, 8.78, 18.45], [2.17, 11.15, 18.61], [-1.26, 10.77, 32.97], [0.3, 11.58, 32.98], [0.3, 9.94, 31.38], [0.3, 11.64, 29.8], [0.3, 9.94, 29.15], [0.3, 11.64, 27.59], [-1.27, 10.8, 25.99], [0.3, 9.99, 25.98], [0.29, 11.64, 24.39], [0.31, 9.96, 22.81], [0.3, 11.68, 22.18], [0.27, 10.05, 20.6], [0.3, 13.25, 32.97], [-2.83, 6.61, 32.98], [-2.83, 4.97, 31.38], [-2.83, 6.67, 29.8], [-2.83, 4.97, 29.15], [-2.83, 6.67, 27.59], [0.3, 13.29, 25.99], [-2.83, 5.03, 25.98], [-2.82, 6.67, 24.4], [-2.82, 4.98, 22.86], [-2.81, 6.7, 22.18], [-2.82, 5.01, 20.7], [-2.83, 8.28, 32.97], [-1.27, 9.09, 32.98], [-1.26, 7.46, 31.38], [-1.27, 9.15, 29.8], [-1.27, 7.46, 29.15], [-1.27, 9.15, 27.59], [-2.83, 8.32, 25.99], [-1.27, 7.51, 25.98], [-1.25, 9.14, 24.39], [-1.25, 7.45, 22.79], [-1.22, 9.14, 22.17], [-1.21, 7.47, 20.49], [0.3, 8.28, 32.97], [1.87, 9.09, 32.98], [1.87, 7.46, 31.38], [1.87, 9.15, 29.8], [1.87, 7.46, 29.15], [1.87, 9.15, 27.59], [0.3, 8.32, 25.99], [1.87, 7.51, 25.98], [1.86, 9.15, 24.38], [1.84, 7.46, 22.81], [1.85, 9.16, 22.13], [1.8, 7.45, 20.61], [1.87, 10.77, 32.97], [-1.27, 4.13, 32.98], [-1.26, 2.49, 31.38], [-1.27, 4.18, 29.8], [-1.27, 2.49, 29.15], [-1.27, 4.18, 27.59], [1.87, 10.8, 25.99], [-1.27, 2.54, 25.98], [-1.26, 4.17, 24.39], [-1.28, 2.47, 22.81], [-1.27, 4.15, 22.17], [-1.24, 2.37, 20.56], [-1.26, 5.8, 32.97], [0.3, 6.61, 32.98], [0.3, 4.97, 31.38], [0.3, 6.67, 29.8], [0.3, 4.97, 29.15], [0.3, 6.67, 27.59], [-1.27, 5.83, 25.99], [0.3, 5.03, 25.98], [0.29, 6.66, 24.37], [0.3, 4.96, 22.81], [0.28, 6.63, 22.12], [0.29, 4.82, 20.59], [1.87, 5.8, 32.97], [3.43, 6.61, 32.98], [-1.26, 12.43, 31.38], [3.43, 6.67, 29.8], [-1.27, 12.43, 29.15], [3.43, 6.67, 27.59], [1.87, 5.83, 25.99], [-1.27, 12.48, 25.98], [3.42, 6.67, 24.39], [-1.28, 12.44, 22.81], [3.41, 6.68, 22.18], [-1.23, 12.51, 20.56], [3.44, 8.28, 32.97], [0.3, 1.64, 32.98], [-4.4, 7.46, 31.38], [0.3, 1.7, 29.8], [-4.4, 7.46, 29.15], [0.3, 1.7, 27.59], [3.43, 8.32, 25.99], [-4.4, 7.51, 25.98], [0.29, 1.7, 24.4], [-4.39, 7.46, 22.85], [0.3, 1.69, 22.2], [-4.41, 7.45, 20.66], [0.3, 3.32, 32.97], [1.87, 4.13, 32.98], [-2.83, 9.94, 31.38], [1.87, 4.18, 29.8], [-2.83, 9.94, 29.15], [1.87, 4.18, 27.59], [0.3, 3.35, 25.99], [-2.83, 9.99, 25.98], [1.87, 4.18, 24.39], [-2.82, 9.94, 22.86], [1.88, 4.17, 22.17], [-2.78, 9.88, 20.69]], "relaxed_positions_A": [[-0.21, 3.72, 7.34], [3.14, 6.04, 7.57], [-1.56, 8.87, 7.57], [1.04, 5.44, 7.6], [1.05, 2.01, 7.6], [-3.82, 7.45, 8.21], [2.19, 3.72, 8.49], [-1.15, 7.45, 8.99], [-0.04, 2.34, 9.51], [-0.04, 5.11, 9.51], [2.29, 6.02, 10.06], [-2.4, 8.88, 10.06], [1.32, 3.73, 10.47], [0.0, 7.45, 10.81], [-1.53, 11.18, 11.45], [-1.11, 9.06, 11.74], [3.59, 5.84, 11.74], [0.83, 2.37, 12.17], [0.83, 5.09, 12.17], [-2.34, 7.45, 12.4], [-4.69, 7.45, 13.51], [-1.51, 9.82, 13.77], [3.21, 5.08, 13.77], [-3.47, 9.08, 14.21], [1.25, 5.82, 14.17], [0.86, 3.74, 14.54], [-2.38, 7.44, 15.1], [-1.02, 11.15, 15.53], [-0.06, 6.06, 15.87], [-0.06, 1.4, 15.87], [-2.38, 9.77, 16.47], [2.31, 5.19, 16.42], [-3.55, 7.48, 16.98], [-0.24, 3.82, 17.58], [-1.51, 7.45, 17.68], [-1.2, 12.82, 18.17], [-1.41, 9.36, 18.74], [0.7, 6.14, 18.48], [0.74, 1.44, 18.54], [2.05, 3.8, 18.65], [-0.21, 11.18, 7.34], [-1.56, 6.04, 7.57], [3.14, 8.87, 7.57], [1.04, 12.89, 7.6], [1.05, 9.46, 7.6], [0.88, 7.45, 8.21], [2.19, 11.18, 8.49], [3.55, 7.45, 8.99], [-0.04, 9.8, 9.51], [-0.04, 12.56, 9.51], [-2.41, 6.02, 10.06], [2.29, 8.88, 10.06], [1.32, 11.18, 10.47], [-4.7, 7.45, 10.81], [-1.53, 3.73, 11.45], [3.59, 9.06, 11.74], [-1.11, 5.84, 11.74], [0.83, 9.82, 12.17], [0.83, 12.54, 12.17], [2.35, 7.45, 12.4], [0.01, 7.45, 13.51], [3.21, 9.83, 13.76], [-1.51, 5.08, 13.77], [1.24, 9.08, 14.17], [-3.48, 5.82, 14.22], [0.85, 11.17, 14.55], [2.39, 7.45, 15.03], [-0.99, 3.75, 15.53], [-0.05, 13.52, 15.89], [-0.06, 8.83, 15.86], [2.29, 9.73, 16.4], [-2.38, 5.11, 16.47], [1.4, 7.44, 16.87], [-0.24, 11.08, 17.55], [3.14, 7.41, 18.44], [-1.43, 5.53, 18.74], [-1.23, 2.04, 18.16], [0.81, 13.48, 18.51], [0.74, 8.76, 18.45], [2.05, 11.08, 18.66], [-1.23, 10.78, 32.99], [0.33, 11.59, 33.0], [0.34, 9.95, 31.4], [0.33, 11.64, 29.81], [0.33, 9.95, 29.16], [0.33, 11.64, 27.61], [-1.23, 10.81, 26.0], [0.33, 10.0, 26.0], [0.33, 11.65, 24.42], [0.34, 9.96, 22.81], [0.34, 11.68, 22.18], [0.27, 10.01, 20.63], [0.34, 13.26, 32.99], [-2.8, 6.62, 33.0], [-2.8, 4.98, 31.4], [-2.8, 6.67, 29.81], [-2.8, 4.98, 29.16], [-2.8, 6.67, 27.61], [0.33, 13.29, 26.0], [-2.8, 5.03, 26.0], [-2.79, 6.68, 24.41], [-2.79, 4.99, 22.86], [-2.78, 6.71, 22.18], [-2.79, 5.02, 20.7], [-2.8, 8.29, 32.99], [-1.23, 9.1, 33.0], [-1.23, 7.47, 31.4], [-1.23, 9.16, 29.81], [-1.23, 7.46, 29.16], [-1.23, 9.16, 27.61], [-2.8, 8.32, 26.0], [-1.23, 7.52, 26.0], [-1.22, 9.15, 24.41], [-1.21, 7.45, 22.78], [-1.2, 9.14, 22.19], [-1.15, 7.47, 20.5], [0.34, 8.29, 32.99], [1.9, 9.1, 33.0], [1.9, 7.47, 31.4], [1.9, 9.16, 29.81], [1.9, 7.46, 29.16], [1.9, 9.16, 27.61], [0.33, 8.32, 26.0], [1.9, 7.52, 26.0], [1.89, 9.16, 24.4], [1.88, 7.45, 22.81], [1.88, 9.16, 22.14], [1.83, 7.44, 20.62], [1.9, 10.78, 32.99], [-1.23, 4.13, 33.0], [-1.23, 2.5, 31.4], [-1.23, 4.19, 29.81], [-1.23, 2.49, 29.16], [-1.23, 4.19, 27.61], [1.9, 10.81, 26.0], [-1.23, 2.55, 26.0], [-1.24, 4.18, 24.41], [-1.25, 2.47, 22.79], [-1.23, 4.16, 22.18], [-1.18, 2.4, 20.57], [-1.23, 5.81, 32.99], [0.33, 6.62, 33.0], [0.34, 4.98, 31.4], [0.33, 6.67, 29.81], [0.33, 4.98, 29.16], [0.33, 6.67, 27.61], [-1.23, 5.84, 26.0], [0.33, 5.03, 26.0], [0.32, 6.66, 24.38], [0.33, 4.95, 22.8], [0.32, 6.63, 22.14], [0.33, 4.82, 20.62], [1.9, 5.81, 32.99], [3.47, 6.62, 33.0], [-1.23, 12.43, 31.4], [3.47, 6.67, 29.81], [-1.23, 12.43, 29.16], [3.47, 6.67, 27.61], [1.9, 5.84, 26.0], [-1.23, 12.49, 26.0], [3.45, 6.67, 24.41], [-1.25, 12.43, 22.79], [3.44, 6.68, 22.18], [-1.21, 12.48, 20.56], [3.47, 8.29, 32.99], [0.33, 1.65, 33.0], [-4.36, 7.47, 31.4], [0.33, 1.7, 29.81], [-4.37, 7.46, 29.16], [0.33, 1.7, 27.61], [3.47, 8.32, 26.0], [-4.37, 7.52, 26.0], [0.33, 1.7, 24.42], [-4.37, 7.46, 22.84], [0.34, 1.69, 22.21], [-4.39, 7.43, 20.68], [0.34, 3.32, 32.99], [1.9, 4.13, 33.0], [-2.8, 9.95, 31.4], [1.9, 4.19, 29.81], [-2.8, 9.95, 29.16], [1.9, 4.19, 27.61], [0.33, 3.36, 26.0], [-2.8, 10.0, 26.0], [1.91, 4.19, 24.4], [-2.79, 9.93, 22.87], [1.9, 4.17, 22.17], [-2.75, 9.84, 20.71]], "largest_force_eV_per_A": 0.035}, "run_times": ["structure search with the learned potential PET-MAD and D3 (188 atoms): 619 s on 16 vCPUs (AMD EPYC).", "r²SCAN+rVV10 relaxation of a slab in our DFT code, 7 runs (80 to 188 atoms): 64 to 500 s each on 16 vCPUs (AMD EPYC, Intel Xeon).", "r²SCAN+rVV10 single point of a slab in our DFT code, 7 runs (80 to 188 atoms): 64 to 479 s each on 16 vCPUs (AMD EPYC, Intel Xeon)."]}